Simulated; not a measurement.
{"series": "ZrO2 with 1 Ge on cation sites and 1 X on cation sites, in a cell of 32 formula units, stress-free", "what_changes": "the element X", "about": "These values are gathered from the members' own records, and the series may have further members that aren't given here. A pair of members is compared in the methods that have both. The methods disagree on it if two put it in opposite orders, each by more than any stated margin, and it's otherwise too close to tell if one is within that margin. Signs are counted likewise. A percentage is null where the mean size is within the margin. Agreement between methods doesn't show that they're right.", "quantities": [{"quantity": "the monoclinic (P2₁/c) phase's energy over the polar phase's, in meV per formula unit", "methods_and_checks": ["DFT, from structures that the learned potential PET-MAD proposed. Each semilocal functional has its own relaxations, and any other method is a single point on those of r²SCAN+rVV10. The nearest checks against measurements follow, for r²SCAN+rVV10. The tetragonal phase's energy over the monoclinic's at 0 K, against the heats of that change in hot HfO2 and ZrO2: 28% too high on 2 values (mark 30%); the change is 98% off. This missed our marks. Whether the dopants with which one lab found a high remanent polarisation (Y, La, Sr, Ba, Nd, Sm and Er) favour polar over monoclinic HfO2, at 6.25%, more than those with a low one (Al, Ga, In, Mg, Co and Ni): 42 of 42 pairs go the right way. This met our marks. The order within either group wasn't tested. Which way HfO2's phases move with more Y, Sr, Ba, Mg or Ce, against experiment: 5 of 6 go the right way. This met our marks. The wrong one is Mg's."], "members": [{"member": "Ce", "r²SCAN+rVV10": -24.2, "r²SCAN": -40.6, "PBEsol": -42.6, "LDA": -29.3, "HSE06": -55.2}, {"member": "Ti", "r²SCAN+rVV10": -32.6, "r²SCAN": -47.3, "PBEsol": -51.2, "LDA": -39.7, "HSE06": -59.7}, {"member": "Sn", "r²SCAN+rVV10": -28.5, "r²SCAN": -44.0, "PBEsol": -46.3, "LDA": -34.1, "HSE06": -57.1}], "agreement": {"margin": 2.0, "all methods": {"on_each_member's_sign": {"agree": 3, "disagree": 0}, "on_each_pair's_order": {"agree": 2, "disagree": 0, "too_close_to_tell": 1}}, "r²SCAN against r²SCAN+rVV10": {"on_each_member's_sign": {"agree": 3, "disagree": 0}, "on_each_pair's_order": {"agree": 3, "disagree": 0}, "mean_difference": -15.5, "mean_absolute_difference_as_percent_of_the_mean_size": 54.6, "mean_absolute_difference_in_changes_between_members_as_percent_of_their_mean_size": 20.2}, "PBEsol against r²SCAN+rVV10": {"on_each_member's_sign": {"agree": 3, "disagree": 0}, "on_each_pair's_order": {"agree": 3, "disagree": 0}, "mean_difference": -18.3, "mean_absolute_difference_as_percent_of_the_mean_size": 64.2, "mean_absolute_difference_in_changes_between_members_as_percent_of_their_mean_size": 9.5}, "LDA against r²SCAN+rVV10": {"on_each_member's_sign": {"agree": 3, "disagree": 0}, "on_each_pair's_order": {"agree": 3, "disagree": 0}, "mean_difference": -5.93, "mean_absolute_difference_as_percent_of_the_mean_size": 20.9, "mean_absolute_difference_in_changes_between_members_as_percent_of_their_mean_size": 23.8}, "HSE06 against r²SCAN+rVV10": {"on_each_member's_sign": {"agree": 3, "disagree": 0}, "on_each_pair's_order": {"agree": 2, "disagree": 0, "too_close_to_tell": 1}, "mean_difference": -28.9, "mean_absolute_difference_as_percent_of_the_mean_size": 101.6, "mean_absolute_difference_in_changes_between_members_as_percent_of_their_mean_size": 46.4}}}, {"quantity": "the tetragonal (P4₂/nmc) phase's energy over the polar phase's, in meV per formula unit", "methods_and_checks": ["DFT, from structures that the learned potential PET-MAD proposed. Each semilocal functional has its own relaxations, and any other method is a single point on those of r²SCAN+rVV10. The nearest checks against measurements follow, for r²SCAN+rVV10. The tetragonal phase's energy over the monoclinic's at 0 K, against the heats of that change in hot HfO2 and ZrO2: 28% too high on 2 values (mark 30%); the change is 98% off. This missed our marks. Whether the dopants with which one lab found a high remanent polarisation (Y, La, Sr, Ba, Nd, Sm and Er) favour polar over monoclinic HfO2, at 6.25%, more than those with a low one (Al, Ga, In, Mg, Co and Ni): 42 of 42 pairs go the right way. This met our marks. The order within either group wasn't tested. Which way HfO2's phases move with more Y, Sr, Ba, Mg or Ce, against experiment: 5 of 6 go the right way. This met our marks. The wrong one is Mg's."], "members": [{"member": "Ce", "r²SCAN+rVV10": -10.1, "r²SCAN": -5.2, "PBEsol": -7.9, "LDA": -28.6, "HSE06": -4.0}, {"member": "Ti", "r²SCAN+rVV10": -3.7, "r²SCAN": -0.1, "PBEsol": -0.5, "LDA": -15.7, "HSE06": 1.3}, {"member": "Sn", "r²SCAN+rVV10": -2.3, "r²SCAN": 1.6, "PBEsol": 0.1, "LDA": -15.9, "HSE06": 2.7}], "agreement": {"margin": 2.0, "all methods": {"on_each_member's_sign": {"agree": 1, "disagree": 1, "too_close_to_tell": 1}, "on_each_pair's_order": {"agree": 2, "disagree": 0, "too_close_to_tell": 1}}, "r²SCAN against r²SCAN+rVV10": {"on_each_member's_sign": {"agree": 1, "disagree": 0, "too_close_to_tell": 2}, "on_each_pair's_order": {"agree": 2, "disagree": 0, "too_close_to_tell": 1}, "mean_difference": 4.13, "mean_absolute_difference_as_percent_of_the_mean_size": 77.0, "mean_absolute_difference_in_changes_between_members_as_percent_of_their_mean_size": 16.7}, "PBEsol against r²SCAN+rVV10": {"on_each_member's_sign": {"agree": 1, "disagree": 0, "too_close_to_tell": 2}, "on_each_pair's_order": {"agree": 2, "disagree": 0, "too_close_to_tell": 1}, "mean_difference": 2.6, "mean_absolute_difference_as_percent_of_the_mean_size": 48.4, "mean_absolute_difference_in_changes_between_members_as_percent_of_their_mean_size": 12.8}, "LDA against r²SCAN+rVV10": {"on_each_member's_sign": {"agree": 3, "disagree": 0}, "on_each_pair's_order": {"agree": 2, "disagree": 0, "too_close_to_tell": 1}, "mean_difference": -14.7, "mean_absolute_difference_as_percent_of_the_mean_size": 273.9, "mean_absolute_difference_in_changes_between_members_as_percent_of_their_mean_size": 83.3}, "HSE06 against r²SCAN+rVV10": {"on_each_member's_sign": {"agree": 1, "disagree": 1, "too_close_to_tell": 1}, "on_each_pair's_order": {"agree": 2, "disagree": 0, "too_close_to_tell": 1}, "mean_difference": 5.37, "mean_absolute_difference_as_percent_of_the_mean_size": 100.0, "mean_absolute_difference_in_changes_between_members_as_percent_of_their_mean_size": 14.1}}}, {"quantity": "the polar phase's gap, in eV", "methods_and_checks": ["DFT, from structures that the learned potential PET-MAD proposed. Each semilocal functional has its own relaxations, and any other method is a single point on those of r²SCAN+rVV10. The gap counts a defect's level. The nearest checks against measurements follow. The HSE06 gap, against a film of Hf0.5Zr0.5O2: 6% too high on 1 value (mark 10%). This met our marks."], "members": [{"member": "Ce", "r²SCAN+rVV10": 2.37, "r²SCAN": 2.33, "PBEsol": 2.09, "LDA": 2.15, "HSE06": 3.99}, {"member": "Ti", "r²SCAN+rVV10": 3.44, "r²SCAN": 3.47, "PBEsol": 3.03, "LDA": 3.03, "HSE06": 4.7}, {"member": "Sn", "r²SCAN+rVV10": 4.21, "r²SCAN": 4.24, "PBEsol": 3.56, "LDA": 3.59, "HSE06": 5.31}], "agreement": {"margin": 0.03, "all methods": {"on_each_member's_sign": {"agree": 3, "disagree": 0}, "on_each_pair's_order": {"agree": 3, "disagree": 0}}, "r²SCAN against r²SCAN+rVV10": {"on_each_member's_sign": {"agree": 3, "disagree": 0}, "on_each_pair's_order": {"agree": 3, "disagree": 0}, "mean_difference": 0.00667, "mean_absolute_difference_as_percent_of_the_mean_size": 1.0, "mean_absolute_difference_in_changes_between_members_as_percent_of_their_mean_size": 3.8}, "PBEsol against r²SCAN+rVV10": {"on_each_member's_sign": {"agree": 3, "disagree": 0}, "on_each_pair's_order": {"agree": 3, "disagree": 0}, "mean_difference": -0.447, "mean_absolute_difference_as_percent_of_the_mean_size": 13.4, "mean_absolute_difference_in_changes_between_members_as_percent_of_their_mean_size": 20.1}, "LDA against r²SCAN+rVV10": {"on_each_member's_sign": {"agree": 3, "disagree": 0}, "on_each_pair's_order": {"agree": 3, "disagree": 0}, "mean_difference": -0.417, "mean_absolute_difference_as_percent_of_the_mean_size": 12.5, "mean_absolute_difference_in_changes_between_members_as_percent_of_their_mean_size": 21.7}, "HSE06 against r²SCAN+rVV10": {"on_each_member's_sign": {"agree": 3, "disagree": 0}, "on_each_pair's_order": {"agree": 3, "disagree": 0}, "mean_difference": 1.33, "mean_absolute_difference_as_percent_of_the_mean_size": 39.7, "mean_absolute_difference_in_changes_between_members_as_percent_of_their_mean_size": 28.3}}}, {"quantity": "the barrier to uniform reversal by the tetragonal structure, in meV per formula unit", "methods_and_checks": ["DFT, from structures that the learned potential PET-MAD proposed. Each semilocal functional has its own relaxations, and any other method is a single point on those of r²SCAN+rVV10. A barrier is its top over the starting state, so it leaves out the larger climb from any lower structure on the way. Barriers have no measured values. The nearest checks against measurements follow, for r²SCAN+rVV10. The steepest slope of a uniform reversal's energy against its polarisation, on the route where it's least, against the coercive fields along c of (111) HfO2 films with Ce, Y or Zr: 7.7 times as large on 5 values (mark 50%). This missed our marks. Films switch by nuclei and moving walls."], "members": [{"member": "Ce", "note": "Its own record lists a doubt. In LDA the band by the tetragonal structure settled on another way than in r²SCAN+rVV10, so its top (22.5 meV per formula unit) isn't counted as this route's barrier.", "r²SCAN+rVV10": 18.7, "r²SCAN": 16.8, "PBEsol": 20.0, "HSE06": 15.8}, {"member": "Ti", "r²SCAN+rVV10": 26.1, "r²SCAN": 24.7, "PBEsol": 27.4, "LDA": 28.2, "HSE06": 24.1}, {"member": "Sn", "r²SCAN+rVV10": 25.6, "r²SCAN": 24.0, "PBEsol": 26.2, "LDA": 26.0, "HSE06": 23.3}], "agreement": {"margin": 2.0, "all methods": {"on_each_member's_sign": {"agree": 3, "disagree": 0}, "on_each_pair's_order": {"agree": 2, "disagree": 0, "too_close_to_tell": 1}}, "r²SCAN against r²SCAN+rVV10": {"on_each_member's_sign": {"agree": 3, "disagree": 0}, "on_each_pair's_order": {"agree": 2, "disagree": 0, "too_close_to_tell": 1}, "mean_difference": -1.63, "mean_absolute_difference_as_percent_of_the_mean_size": 7.0, "mean_absolute_difference_in_changes_between_members_as_percent_of_their_mean_size": 6.8}, "PBEsol against r²SCAN+rVV10": {"on_each_member's_sign": {"agree": 3, "disagree": 0}, "on_each_pair's_order": {"agree": 2, "disagree": 0, "too_close_to_tell": 1}, "mean_difference": 1.07, "mean_absolute_difference_as_percent_of_the_mean_size": 4.5, "mean_absolute_difference_in_changes_between_members_as_percent_of_their_mean_size": 9.5}, "HSE06 against r²SCAN+rVV10": {"on_each_member's_sign": {"agree": 3, "disagree": 0}, "on_each_pair's_order": {"agree": 2, "disagree": 0, "too_close_to_tell": 1}, "mean_difference": -2.4, "mean_absolute_difference_as_percent_of_the_mean_size": 10.2, "mean_absolute_difference_in_changes_between_members_as_percent_of_their_mean_size": 12.2}, "LDA against r²SCAN+rVV10": {"on_each_member's_sign": {"agree": 2, "disagree": 0}, "on_each_pair's_order": {"agree": 0, "disagree": 0, "too_close_to_tell": 1}, "mean_difference": 1.25, "mean_absolute_difference_as_percent_of_the_mean_size": 4.8, "mean_absolute_difference_in_changes_between_members_as_percent_of_their_mean_size": null}}}, {"quantity": "the barrier to uniform reversal across the cation planes, in meV per formula unit", "methods_and_checks": ["DFT, from structures that the learned potential PET-MAD proposed. Each semilocal functional has its own relaxations, and any other method is a single point on those of r²SCAN+rVV10. A barrier is its top over the starting state, so it leaves out the larger climb from any lower structure on the way. Barriers have no measured values. The nearest checks against measurements follow, for r²SCAN+rVV10. The steepest slope of a uniform reversal's energy against its polarisation, on the route where it's least, against the coercive fields along c of (111) HfO2 films with Ce, Y or Zr: 7.7 times as large on 5 values (mark 50%). This missed our marks. Films switch by nuclei and moving walls."], "members": [{"member": "Ce", "r²SCAN+rVV10": 133.5, "r²SCAN": 148.4, "PBEsol": 136.8, "LDA": 131.3, "HSE06": 169.9}, {"member": "Ti", "r²SCAN+rVV10": 129.6, "r²SCAN": 145.7, "PBEsol": 131.7, "LDA": 124.9, "HSE06": 167.1}, {"member": "Sn", "r²SCAN+rVV10": 135.4, "r²SCAN": 151.5, "PBEsol": 138.3, "LDA": 131.6, "HSE06": 173.2}], "agreement": {"margin": 2.0, "all methods": {"on_each_member's_sign": {"agree": 3, "disagree": 0}, "on_each_pair's_order": {"agree": 2, "disagree": 0, "too_close_to_tell": 1}}, "r²SCAN against r²SCAN+rVV10": {"on_each_member's_sign": {"agree": 3, "disagree": 0}, "on_each_pair's_order": {"agree": 2, "disagree": 0, "too_close_to_tell": 1}, "mean_difference": 15.7, "mean_absolute_difference_as_percent_of_the_mean_size": 11.8, "mean_absolute_difference_in_changes_between_members_as_percent_of_their_mean_size": 20.7}, "PBEsol against r²SCAN+rVV10": {"on_each_member's_sign": {"agree": 3, "disagree": 0}, "on_each_pair's_order": {"agree": 2, "disagree": 0, "too_close_to_tell": 1}, "mean_difference": 2.77, "mean_absolute_difference_as_percent_of_the_mean_size": 2.1, "mean_absolute_difference_in_changes_between_members_as_percent_of_their_mean_size": 20.7}, "LDA against r²SCAN+rVV10": {"on_each_member's_sign": {"agree": 3, "disagree": 0}, "on_each_pair's_order": {"agree": 2, "disagree": 0, "too_close_to_tell": 1}, "mean_difference": -3.57, "mean_absolute_difference_as_percent_of_the_mean_size": 2.7, "mean_absolute_difference_in_changes_between_members_as_percent_of_their_mean_size": 43.1}, "HSE06 against r²SCAN+rVV10": {"on_each_member's_sign": {"agree": 3, "disagree": 0}, "on_each_pair's_order": {"agree": 2, "disagree": 0, "too_close_to_tell": 1}, "mean_difference": 37.2, "mean_absolute_difference_as_percent_of_the_mean_size": 28.0, "mean_absolute_difference_in_changes_between_members_as_percent_of_their_mean_size": 24.1}}}, {"quantity": "the barrier on the lowest free path found, in meV per formula unit", "methods_and_checks": ["DFT, from structures that the learned potential PET-MAD proposed. Each semilocal functional has its own relaxations, and any other method is a single point on those of r²SCAN+rVV10. A barrier is its top over the starting state, so it leaves out the larger climb from any lower structure on the way. On a free path the rows of atoms needn't reverse in step, so its barrier depends on the cell's size. The main method is r²SCAN+rVV10. The other methods have only the saddle that is highest in the main one. Barriers have no measured values. The nearest checks against measurements follow, for r²SCAN+rVV10. The steepest slope of a uniform reversal's energy against its polarisation, on the route where it's least, against the coercive fields along c of (111) HfO2 films with Ce, Y or Zr: 7.7 times as large on 5 values (mark 50%). This missed our marks. Films switch by nuclei and moving walls."], "members": [{"member": "Ce", "r²SCAN+rVV10": 13.5, "r²SCAN": 11.8, "PBEsol": 15.3, "LDA": 14.2, "HSE06": 10.4}, {"member": "Ti", "r²SCAN+rVV10": 11.9, "r²SCAN": 10.3, "PBEsol": 15.2, "LDA": 14.5, "HSE06": 9.5}, {"member": "Sn", "r²SCAN+rVV10": 14.5, "r²SCAN": 12.7, "PBEsol": 17.4, "LDA": 16.4, "HSE06": 11.7}], "agreement": {"margin": 2.0, "all methods": {"on_each_member's_sign": {"agree": 3, "disagree": 0}, "on_each_pair's_order": {"agree": 0, "disagree": 0, "too_close_to_tell": 3}}, "r²SCAN against r²SCAN+rVV10": {"on_each_member's_sign": {"agree": 3, "disagree": 0}, "on_each_pair's_order": {"agree": 1, "disagree": 0, "too_close_to_tell": 2}, "mean_difference": -1.7, "mean_absolute_difference_as_percent_of_the_mean_size": 12.8, "mean_absolute_difference_in_changes_between_members_as_percent_of_their_mean_size": null}, "PBEsol against r²SCAN+rVV10": {"on_each_member's_sign": {"agree": 3, "disagree": 0}, "on_each_pair's_order": {"agree": 1, "disagree": 0, "too_close_to_tell": 2}, "mean_difference": 2.67, "mean_absolute_difference_as_percent_of_the_mean_size": 20.1, "mean_absolute_difference_in_changes_between_members_as_percent_of_their_mean_size": null}, "LDA against r²SCAN+rVV10": {"on_each_member's_sign": {"agree": 3, "disagree": 0}, "on_each_pair's_order": {"agree": 0, "disagree": 0, "too_close_to_tell": 3}, "mean_difference": 1.73, "mean_absolute_difference_as_percent_of_the_mean_size": 13.0, "mean_absolute_difference_in_changes_between_members_as_percent_of_their_mean_size": null}, "HSE06 against r²SCAN+rVV10": {"on_each_member's_sign": {"agree": 3, "disagree": 0}, "on_each_pair's_order": {"agree": 1, "disagree": 0, "too_close_to_tell": 2}, "mean_difference": -2.77, "mean_absolute_difference_as_percent_of_the_mean_size": 20.8, "mean_absolute_difference_in_changes_between_members_as_percent_of_their_mean_size": null}}}, {"quantity": "the polarisation that reverses by the tetragonal structure, in μC/cm²", "methods_and_checks": ["DFT, from structures that the learned potential PET-MAD proposed. Each semilocal functional has its own relaxations, and any other method is a single point on those of r²SCAN+rVV10. The nearest checks against measurements follow, for r²SCAN+rVV10. The polarisation by the tetragonal route, against spontaneous ones inferred from Y-doped HfO2 films: 12% off on 3 values (mark 20%). This met our marks. That polarisation, against √3 times the remanent one of (111) HfO2 films with Ce, Y or Zr: 2.1 times as large on 5 values (mark 20%); the changes are 46% off; 2 of 2 go the right way. This missed our marks. A remanent value counts only the part of a film that is polar and switches."], "members": [{"member": "Ce", "r²SCAN+rVV10": 47.4, "r²SCAN": 45.1, "PBEsol": 48.3, "LDA": 50.5}, {"member": "Ti", "r²SCAN+rVV10": 48.1, "r²SCAN": 45.1, "PBEsol": 49.5, "LDA": 52.4}, {"member": "Sn", "r²SCAN+rVV10": 47.8, "r²SCAN": 44.9, "PBEsol": 49.0, "LDA": 51.6}], "agreement": {"margin": 0.3, "all methods": {"on_each_member's_sign": {"agree": 3, "disagree": 0}, "on_each_pair's_order": {"agree": 0, "disagree": 0, "too_close_to_tell": 3}}, "r²SCAN against r²SCAN+rVV10": {"on_each_member's_sign": {"agree": 3, "disagree": 0}, "on_each_pair's_order": {"agree": 0, "disagree": 0, "too_close_to_tell": 3}, "mean_difference": -2.73, "mean_absolute_difference_as_percent_of_the_mean_size": 5.7, "mean_absolute_difference_in_changes_between_members_as_percent_of_their_mean_size": 100.0}, "PBEsol against r²SCAN+rVV10": {"on_each_member's_sign": {"agree": 3, "disagree": 0}, "on_each_pair's_order": {"agree": 2, "disagree": 0, "too_close_to_tell": 1}, "mean_difference": 1.17, "mean_absolute_difference_as_percent_of_the_mean_size": 2.4, "mean_absolute_difference_in_changes_between_members_as_percent_of_their_mean_size": 71.4}, "LDA against r²SCAN+rVV10": {"on_each_member's_sign": {"agree": 3, "disagree": 0}, "on_each_pair's_order": {"agree": 2, "disagree": 0, "too_close_to_tell": 1}, "mean_difference": 3.73, "mean_absolute_difference_as_percent_of_the_mean_size": 7.8, "mean_absolute_difference_in_changes_between_members_as_percent_of_their_mean_size": 171.4}}}, {"quantity": "the polarisation that reverses across the cation planes, in μC/cm²", "methods_and_checks": ["DFT, from structures that the learned potential PET-MAD proposed. Each semilocal functional has its own relaxations, and any other method is a single point on those of r²SCAN+rVV10. The nearest checks against measurements follow, for r²SCAN+rVV10. The polarisation by the tetragonal route, against spontaneous ones inferred from Y-doped HfO2 films: 12% off on 3 values (mark 20%). This met our marks. That polarisation, against √3 times the remanent one of (111) HfO2 films with Ce, Y or Zr: 2.1 times as large on 5 values (mark 20%); the changes are 46% off; 2 of 2 go the right way. This missed our marks. A remanent value counts only the part of a film that is polar and switches."], "members": [{"member": "Ce", "r²SCAN+rVV10": 72.1, "r²SCAN": 73.7, "PBEsol": 71.7, "LDA": 71.4}, {"member": "Ti", "r²SCAN+rVV10": 72.7, "r²SCAN": 74.9, "PBEsol": 71.8, "LDA": 70.9}, {"member": "Sn", "r²SCAN+rVV10": 72.6, "r²SCAN": 74.8, "PBEsol": 72.0, "LDA": 71.3}], "agreement": {"margin": 0.3, "all methods": {"on_each_member's_sign": {"agree": 3, "disagree": 0}, "on_each_pair's_order": {"agree": 0, "disagree": 1, "too_close_to_tell": 2}}, "r²SCAN against r²SCAN+rVV10": {"on_each_member's_sign": {"agree": 3, "disagree": 0}, "on_each_pair's_order": {"agree": 2, "disagree": 0, "too_close_to_tell": 1}, "mean_difference": 2.0, "mean_absolute_difference_as_percent_of_the_mean_size": 2.8, "mean_absolute_difference_in_changes_between_members_as_percent_of_their_mean_size": 100.0}, "PBEsol against r²SCAN+rVV10": {"on_each_member's_sign": {"agree": 3, "disagree": 0}, "on_each_pair's_order": {"agree": 0, "disagree": 0, "too_close_to_tell": 3}, "mean_difference": -0.633, "mean_absolute_difference_as_percent_of_the_mean_size": 0.9, "mean_absolute_difference_in_changes_between_members_as_percent_of_their_mean_size": 83.3}, "LDA against r²SCAN+rVV10": {"on_each_member's_sign": {"agree": 3, "disagree": 0}, "on_each_pair's_order": {"agree": 0, "disagree": 1, "too_close_to_tell": 2}, "mean_difference": -1.27, "mean_absolute_difference_as_percent_of_the_mean_size": 1.7, "mean_absolute_difference_in_changes_between_members_as_percent_of_their_mean_size": 183.3}}}]}